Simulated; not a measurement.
{"fragment": "CCO", "formula": "C2O", "face": "RuAl(110)", "about": "Part of a network of reactions for the thermal atomic layer deposition of RuAl on itself. The slab was cut from the crystal at rev-vdW-DF2's lattice (a = 2.993 Å), and is 6.3 Å thick, with its lowest 50% of atoms held and Al and Ru outermost. In rev-vdW-DF2 its surface energy is 42% above that of the lowest face that was tried, (100), at chemical potentials midway between those of the film's equilibria with its two neighbouring solids. In rev-vdW-DF2's tests of this slab with Cl, CO and an adatom, a finer k-mesh than the energies' moved an energy of adsorption by up to 0.007 eV (0.4%), a wider cell (where the site was the same) by 0.01 eV (0.6%), and more held layers by 0.05 eV (2.7%), where the percentages are of those energies' mean size. The clean slab has no moment in rev-vdW-DF2, but r²SCAN+rVV10 has a magnetic state that is 1 meV an atom lower, which isn't used.", "method": "Plane-wave PAW DFT. rev-vdW-DF2 made the structures and vibrations, from starts that learned potentials proposed, and r²SCAN+rVV10, optB88-vdW and RPBE are single points on those structures. optB88-vdW is close kin to rev-vdW-DF2, so their agreement shows little, and RPBE has no dispersion, so it binds large fragments too weakly. A star marks what is adsorbed. Each fragment is alone in its cell on a clean face, where a film that grows is crowded and rough. Energies are electronic, with no zero-point energy unless they say so. The slab is Al32Ru32, with its lowest 32 atoms held, in a cell of 1.01 nm² by 22.5 Å, with a dipole correction. Its k-mesh is 2×2 shifted for structures and 3×3 for energies, which are extrapolated from a Gaussian smearing of 0.2 eV. Each energy had a search for lower electronic states. rev-vdW-DF2's also tested for a magnet, and the other methods have spin only where it found one. Free molecules and solids were relaxed in rev-vdW-DF2 too, in cells and meshes of their own, and each method has one cutoff for them and the slab. Atoms count as bonded within 1.22 times the sum of their covalent radii plus 0.1 Å, and hollows of different stacking aren't told apart. Wavenumbers are with the slab held still, so by the reduced mass the stretch of a bond to one of its atoms is too low, by up to about half where that atom is much the lighter.", "search": "The learned potential PET-MAD relaxed 112 starts, which were made by docking it at random sites. It then tried 64 changes to the lowest. Another learned potential relaxed 144 more starts. DFT relaxed 5 of the proposed structures.", "known_errors": ["Against 9 binding energies of H, O and small molecules on Ru, Rh and Ir, derived from measurements, the mean absolute error was 0.33 eV (29% of the mean size) in rev-vdW-DF2, 0.49 (43%) in r²SCAN+rVV10, 0.33 (29%) in optB88-vdW and 0.29 (25%) in RPBE. In rev-vdW-DF2, all of them were too strong. RPBE's error is mostly that of NH₃ and two alkanes, which it binds too weakly or not at all. In rev-vdW-DF2, 7 differences between them of over 0.2 eV (0.61 on average) were 25% off, and 100% had the right sign. So rev-vdW-DF2 missed our pass mark (0.2 eV and 25%, with differences under 50% off and 85% right in sign). Trends between faces are barely tested. No measured case had a halogen, a precursor or a large ligand, or was on Mo or a compound.", "No measured case had B, Si, P, a bare cluster or a C–C scission, and the error in an energy of formation grows with each atom.", "A random 75 early fragments were searched again, about three times as hard and from another seed. In rev-vdW-DF2 that found a state over 0.1 eV lower (3% of a mean formation energy) in 6 of them, by at most 0.8 eV. The larger ones among them had had about 50 to 65 starts on PET-MAD, where later ones have 112."], "first_starts_that_became_something_else_on_PET-MAD": {"C2* + O*": 1}, "formation_energy_eV": {"reaction": "2 CH4(g) + H2O(g) → CCO* + 5 H2(g)", "rev-vdW-DF2": 2.87, "r²SCAN+rVV10": 3.23, "optB88-vdW": 2.81, "RPBE": 3.49, "range": "0.68 eV, 22% of their mean size (0.42 eV without RPBE)", "signs": "agree"}, "in_rev-vdW-DF2": {"bonded": "C to 1 Al and 2 Ru", "bonds_to_the_slab_Å": {"C1–Ru(s)": [2.05, 2.05], "C1–Al(s)": [2.08]}, "own_bonds_Å": {"C1–C2": 1.32, "C2–O3": 1.17}, "bader_charge_e": -0.86, "bader_charges_e": {"C1": -0.63, "C2": 0.82, "O3": -1.06}, "work_function_eV": {"clean": 4.91, "with_it": 5.2}, "d_band_centre_of_the_bonded_atoms_when_clean_eV": -0.83, "largest_move_of_a_slab_atom_Å": 0.11, "wavenumbers_cm-1": "39 42 248 288 383 518 582 1230 2068", "poses_and_their_eV_above_it_on_the_structures_mesh": [["C to 1 Al and 2 Ru", 0.0], ["C to 1 Al and 2 Ru; C to 1 Ru", 0.07], ["C to 2 Al and 2 Ru", 0.13], ["C to 1 Al and 2 Ru; C to 2 Al and 1 Ru; O to 1 Al", 0.51]], "structure_Å": "C1 0.00 0.00 1.28; C2 0.04 -0.03 2.60; O3 0.10 -0.06 3.77; Al(s) 1.35 -0.96 0.02; Ru(s) 0.40 1.58 0.04; Ru(s) -1.35 -0.90 0.04"}, "run_times": ["a search for a fragment's poses with the learned potential PET-MAD (67 atoms): 407 s on 16 vCPUs (Intel Xeon).", "relaxations with a learned potential, and not DFT (67 atoms): 13 s on one shared H100.", "rev-vdW-DF2 relaxation of a slab, 6 runs (64 to 67 atoms): 22 to 263 s each on 16 vCPUs (AMD EPYC, Intel Xeon).", "rev-vdW-DF2 single point on a slab, with a search for lower electronic states, 4 runs (64 to 67 atoms): 40 to 566 s each on 16 vCPUs (AMD EPYC, Intel Xeon).", "r²SCAN+rVV10 single point on a slab, with a search for lower electronic states, 2 runs (64 to 67 atoms): 60 to 122 s each on 16 vCPUs (AMD EPYC, Intel Xeon).", "optB88-vdW single point on a slab, with a search for lower electronic states, 2 runs (64 to 67 atoms): 61 to 114 s each on 16 vCPUs (Intel Xeon).", "RPBE single point on a slab, with a search for lower electronic states, 2 runs (64 to 67 atoms): 22 to 42 s each on 16 vCPUs (Intel Xeon).", "rev-vdW-DF2 force constants of an adsorbate by finite differences in the DFT code (67 atoms): 272 s on 16 vCPUs (Intel Xeon)."]}